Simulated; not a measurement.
{"formula": "Li2P2S6", "space_group": "C2/m", "property": "band gap under pressure", "method": {"name": "r²SCAN, from cells of slightly less and more volume with the shape and atoms relaxed, at 0 K", "program": "dft", "known_error": "In our tests of r²SCAN on nine mostly stiff crystals without moments, the gap's dE/d ln V was on average 1.0 eV from the measured one and its dE/dP 7 meV per GPa, though a soft crystal's error per GPa can be many times that."}, "notes": ["The remaining notes are on the crystal's structure and ground state.", "The gap in r²SCAN is typically 20 to 30% too narrow, by our tests."], "caution": "Some of these results are doubtful; see the notes after them.", "values": {"gap_slope_with_pressure_meV_per_GPa": -26.6, "gap_slope_with_log_volume_eV": 0.47, "least_direct_gap_slope_with_log_volume_eV": 0.1, "hydrostatic_bulk_modulus_GPa": 17.7}, "structure": {"cell": {"a": 11.231, "b": 7.065, "c": 6.61, "beta": 125.88}, "sites": [["Li", "4g", 0, 0.2423, 0], ["P", "4i", 0.1519, 0, 0.5769], ["S", "4h", 0, 0.2205, 0.5], ["S", "4i", 0.1943, 0, 0.3226], ["S", "4i", 0.3199, 0, 0.9344]], "relaxed_in": "r²SCAN", "starting_structure": "a measured one from the Crystallography Open Database"}, "ground_state": {"method": "r²SCAN", "program": "dft", "energy_above_hull_meV_per_atom": 16, "band_gap_eV": 2.12, "magnetic_order": "none"}, "notes_on_the_results": {"notes": ["With 2% less and more volume (steps of 0.02 in ln V), and the shape and atoms relaxed, the pressure changes by +0.39 and −0.32 GPa, which is a bulk modulus of 17.7 GPa. Each 1% of volume changes a by 0.34%, b by 0.38% and c by 0.50%, and the angles too.", "The r²SCAN gap changes by −8 meV when squeezed and by +10 meV when stretched, so dE/d ln V is 0.47 eV and dE/dP is −26.6 meV per GPa.", "The least direct gap changes by −1 meV when squeezed and by +3 meV when stretched, so its dE/d ln V is 0.10 eV and its dE/dP is −5.8 meV per GPa. The two sides differ, so that slope is rough.", "Its elastic constants didn't settle whether the structure is mechanically stable, and these results are for it with its symmetry kept.", "A slope of under 1 eV in the volume is within the method's error, so even its sign is unsure."]}, "run_times": {"this_property": ["r²SCAN relaxation in a fixed cell, 9 runs (10 atoms, 192 k-points): from 7 s (1 step) to 15 s (6 steps) on 16 vCPUs (AMD EPYC), summing to 1.7 min.", "r²SCAN single point with band energies, 3 runs (10 atoms, 48 k-points, bands at 69 k-points): 10 to 14 s each on 4 vCPUs (AMD EPYC), summing to 37 s.", "Together these used 30 vCPU-minutes."]}}